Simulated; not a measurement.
{"formula": "BaBi2Se4", "space_group": "Cmcm", "property": "spin–orbit splittings at the band edges", "method": {"name": "r²SCAN with spin–orbit coupling", "program": "dft", "known_error": "In our tests on 11 semiconductors with no atom heavier than tellurium, r²SCAN's split-off energies were typically 5% under the measured ones (in Carrier and Wei, arXiv:cond-mat/0403409), while its gaps are usually too narrow, and its spin splittings have had only one test against measurement (Sakano et al., arXiv:1205.3005)."}, "notes": ["The bands, and so the gap, were made self-consistent with spin–orbit coupling, with no atom moved.", "The crystal has an inversion, which with time reversal keeps every level twofold, so no band's spins are split.", "Coordinates of k are in the reciprocal axes of the conventional cell.", "The remaining notes are on the crystal's structure and ground state.", "The ground state's two gaps alone don't show whether spin–orbit coupling has inverted the bands.", "Without spin–orbit coupling, the gap in r²SCAN+rVV10 of a compound of Pb, Bi or Po can be far wider than the real one, as it is in PbTe and Bi₂Te₃.", "With spin–orbit coupling a gap in r²SCAN+rVV10 is usually too narrow, unless the bands are inverted, so it needn't be nearer the real one than the gap without."], "caution": "Some of these results are doubtful; see the notes after them.", "values": {"r²SCAN_gap_without_the_coupling_eV": 0.91, "r²SCAN_gap_with_the_coupling_eV": 0.25, "valence_top_at": "zone-boundary point k = (0, 1, 0)", "conduction_bottom_at": "zone-boundary point k = (0, 1, 0)", "valence_spin_splitting_meV": 0, "valence_spin_splitting_coefficient_α_eV_Å": 0, "conduction_spin_splitting_meV": 0, "conduction_spin_splitting_coefficient_α_eV_Å": 0}, "structure": {"cell": {"a": 4.261, "b": 13.914, "c": 14.407}, "sites": [["Ba", "4c", 0, 0.1114, 0.25], ["Bi", "8f", 0, 0.3655, 0.0689], ["Se", "4a", 0, 0, 0], ["Se", "4c", 0, 0.4427, 0.25], ["Se", "8f", 0, 0.2687, 0.6146]], "relaxed_in": "r²SCAN+rVV10", "starting_structure": "a calculated one from the Alexandria database"}, "ground_state": {"method": "r²SCAN+rVV10", "program": "dft", "energy_above_hull_meV_per_atom": 39, "magnetic_order": "none"}, "notes_on_the_results": {"notes": ["In so narrow a gap the coupling may have inverted the bands, which this calculation doesn't check.", "Without the coupling, the conduction edge at the zone-boundary point k = (0, 1, 0) has three levels within 758 meV. With it, the second pair of levels there lies 499 meV higher than the first, and the third 1.49 eV higher. The closest fit to one threefold level has a split-off energy of 1.10 eV, with the reverse of the coupling's sign in p orbitals. That doesn't count as a value, since levels so far apart may be unrelated, and fit by chance.", "Without the coupling, the valence edge isn't a threefold level that lies clear of the other bands, so it gets no split-off energy.", "The remaining notes are on the crystal's structure and ground state.", "The crystal lies 39 meV per atom above another structure of this formula, one built by analogy with a form of BaBi₂S₄, in space group P-6."]}, "run_times": {"this_property": ["r²SCAN single point, 2 runs (14 atoms): 14 s (96 k-points) and 28 s (24 k-points) on 4 vCPUs (AMD EPYC).", "r²SCAN single point with band energies, 2 runs (14 atoms, 80 k-points): 25 s (bands at 11 k-points) and 83 s (bands at 84 k-points) on 4 vCPUs (Intel Xeon).", "r²SCAN+SOC single point with band energies (14 atoms, 48 k-points, with a search for the band edges over many further k-points): 24 s on 16 vCPUs (AMD EPYC).", "Together these used 16 vCPU-minutes."]}}